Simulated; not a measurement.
{"material": "KNbO₃/PbSnO₃ on KTaO₃(001)", "family": "junctions of perovskite oxides", "design": {"substrate": "KTaO3", "face": "001", "first": "KNbO3", "second": "PbSnO3"}, "junction": "KNbO₃/PbSnO₃ on KTaO₃(001)", "structure": "perovskite", "substrate": "KTaO₃", "face": "(001)", "method": {"program": "dft", "version": "0.2.0 for most permittivities and relaxations of superlattices", "settings": "PAW at 520 eV. Each layer is relaxed in r²SCAN as a strained bulk crystal. Its band edges are those of a dielectric-dependent hybrid, which is PBE0 with its share of exact exchange set once to the inverse of the layer's electronic permittivity in r²SCAN. r²SCAN adds the shifts from a finer k-mesh and from spin–orbit coupling. The potentials at the atoms of an r²SCAN superlattice line up the two layers, whose middles are held while the interfaces relax, and the barriers are the mean of its two interfaces'."}, "check_against_measurements": {"summary": "The barrier for holes was compared with five measured junctions (Schafranek et al., 2011; Treske et al., 2015; Baniecki et al., 2017; Kim et al., 2019; Hoffmann et al., 2026), which are too few for a verdict. Two of the five are photoemission values that their authors think 0.3 and 0.4 eV too small, and two more junctions were left out since laboratories disagree. Its mean error was 0.58 eV in a value, more than the measured values' mean size of 0.34 eV, and 0.43 eV in a change between two junctions, which beats predicting no change (0.73 eV) only through one of the five. Two barriers calculated as 1.1 eV were measured as 0.16 and 0.30 eV, and one calculated as −0.54 eV as 0.15 eV. HSE06, which hadn't been chosen beforehand, did better on the same five, with 0.37 eV in a value and 0.16 eV in a change. The barrier for electrons did worse than predicting no change, with a mean error of 1.2 eV on six junctions, whose values were derived from valence offsets and gaps, or from tunnelling fits that their authors call underestimates (Kim et al., 2017 and 2019; Cho et al., 2021). Alloys and the gaps are unchecked.", "properties": {"barrier for holes": {"bar": "missed, with too few cases, an error in a change of 0.43 eV, against a bar of 0.35 and 0.73 for predicting no change, and an error in a value of 0.58 eV, against a bar of 0.17", "least_change_taken_as_resolved": "0.75 eV"}}, "failed": {"barrier for electrons": "an error in a change of 0.83 eV, against a bar of 0.13 and 0.27 for predicting no change"}}, "warnings": "An alloy is one small ordered cell, the interfaces are undoped, and the atoms don't vibrate. Whether a layer could be grown, or would relax its strain, separate or take another structure, is untested. Each bulk layer keeps a centre of inversion, so a ferroelectric is calculated unpolarised. The superlattice's free planes can polarise. In five junctions with a titanate, barring their moves in the plane changed the r²SCAN line-up by up to 0.05 eV. Relaxed in the DFT code's r²SCAN, eleven alloys' lattice constants lay from 0.1% below to 0.8% above the interpolated ones, so an alloy's strains can be out by that much. Two B cations in equal amounts are in rock-salt order, whose gap may be far from a random alloy's. The layers share an AO plane at one interface and a BO₂ plane at the other, and the barriers are the mean of the two. Those planes leave no charge even where the cations' valences differ, so any electron gas is left out.", "definitions": "The barrier for electrons is the second layer's conduction edge less the first's, and that for holes is the first's valence edge less the second's. Of the four methods, the last is the result, and the only one that the check against measurements speaks of. The substrate only sets the lattice in the plane. Strain is positive under tension, against a lattice that in an alloy is interpolated linearly between calculated ones.", "barriers_from_the_first_layer_into_the_second_eV": {"r²SCAN": {"electrons": 0.752, "holes": -0.334}, "HSE06": {"electrons": 0.717, "holes": -0.508}, "dielectric-dependent hybrid": {"electrons": 0.677, "holes": -0.428}, "that hybrid with spin–orbit coupling": {"electrons": 0.692, "holes": -0.411}}, "calculated_alignment": "staggered (type II)", "layers": [{"material": "KNbO₃", "is_an_ordered_model_of_an_alloy": false, "strains_along_the_cell_vectors_in_the_plane_percent": [-0.16, -0.16], "principal_strains_in_the_plane_percent": [-0.16, -0.16], "strain_along_the_growth_percent": 0.06, "mean_bonds_A": {"Nb–O": 1.996}, "mean_B_O_B_angles_degrees": {"in the plane": 180.0, "across the plane": 180.0}, "electronic_permittivity_r2scan": 5.73, "share_of_exact_exchange": 0.175, "orbitals_of_the_edges_r2scan": {"valence": {"O 2p": 1.0}, "conduction": {"Nb 4d": 1.0}}, "gap_eV": {"r²SCAN": 1.952, "HSE06": 2.834, "dielectric-dependent hybrid": 2.947, "that hybrid with spin–orbit coupling": 2.902}, "structure_before_relaxing_A": {"symbols": ["O", "O", "O", "O", "O", "O", "O", "O", "O", "O", "O", "O", "Nb", "Nb", "Nb", "Nb", "K", "K", "K", "K"], "cell": [[5.643, 0.0, 0.0], [0.0, 5.643, 0.0], [0.0, 0.0, 7.999645]], "positions": [[1.269675, 1.551825, -0.20002], [4.091175, 1.269675, 0.20002], [1.551825, 4.373325, -0.20002], [4.373325, 4.091175, 0.20002], [0.28211, 0.0, 1.999911], [2.53939, 2.8215, 1.999911], [1.269675, 1.551825, 4.199842], [4.091175, 1.269675, 3.799803], [1.551825, 4.373325, 4.199842], [4.373325, 4.091175, 3.799803], [-0.28211, 0.0, 5.999734], [3.10361, 2.8215, 5.999734], [0.0, 0.0, 0.0], [2.8215, 2.8215, 0.0], [0.0, 0.0, 3.999823], [2.8215, 2.8215, 3.999823], [2.8215, 0.0, 1.999911], [0.0, 2.8215, 1.999911], [2.8215, 0.0, 5.999734], [0.0, 2.8215, 5.999734]]}, "structure_after_relaxing_A": {"symbols": ["O", "O", "O", "O", "O", "O", "O", "O", "O", "O", "O", "O", "Nb", "Nb", "Nb", "Nb", "K", "K", "K", "K"], "cell": [[5.643, 0.0, 0.0], [0.0, 5.643, 0.0], [0.0, 0.0, 7.997081]], "positions": [[1.410723, 1.410778, 7.997016], [4.232223, 1.410722, 6.5e-05], [1.410777, 4.232278, 7.997016], [4.232277, 4.232222, 6.5e-05], [0.000109, 3e-06, 1.99927], [2.821391, 2.821503, 1.99927], [1.410723, 1.410778, 3.998606], [4.232223, 1.410722, 3.998476], [1.410777, 4.232278, 3.998606], [4.232277, 4.232222, 3.998476], [5.642891, -3e-06, 5.997811], [2.821609, 2.821497, 5.997811], [0.0, 0.0, 0.0], [2.8215, 2.8215, 0.0], [0.0, 0.0, 3.998541], [2.8215, 2.8215, 3.998541], [2.821574, 6e-06, 1.99927], [-7.4e-05, 2.821506, 1.99927], [2.821426, -6e-06, 5.997811], [7.4e-05, 2.821494, 5.997811]]}}, {"material": "PbSnO₃", "is_an_ordered_model_of_an_alloy": false, "strains_along_the_cell_vectors_in_the_plane_percent": [-2.01, -2.01], "principal_strains_in_the_plane_percent": [-2.01, -2.01], "strain_along_the_growth_percent": 2.45, "mean_bonds_A": {"Sn–O": 2.056}, "mean_B_O_B_angles_degrees": {"in the plane": 157.0, "across the plane": 168.1}, "electronic_permittivity_r2scan": 5.57, "share_of_exact_exchange": 0.18, "orbitals_of_the_edges_r2scan": {"valence": {"O 2p": 0.755, "Pb 6s": 0.226, "Pb 6p": 0.008}, "conduction": {"O 2s": 0.135, "O 2p": 0.243, "Sn 5s": 0.579, "Pb 6s": 0.041}}, "gap_eV": {"r²SCAN": 2.37, "HSE06": 3.043, "dielectric-dependent hybrid": 3.196, "that hybrid with spin–orbit coupling": 3.183}, "structure_before_relaxing_A": {"symbols": ["O", "O", "O", "O", "O", "O", "O", "O", "O", "O", "O", "O", "Sn", "Sn", "Sn", "Sn", "Pb", "Pb", "Pb", "Pb"], "cell": [[5.643, 0.0, 0.0], [0.0, 5.643, 0.0], [0.0, 0.0, 8.244038]], "positions": [[1.269675, 1.551825, -0.206112], [4.091175, 1.269675, 0.206112], [1.551825, 4.373325, -0.206112], [4.373325, 4.091175, 0.206112], [0.282134, 0.0, 2.061009], [2.539366, 2.8215, 2.061009], [1.551825, 1.269675, 4.328131], [4.373325, 1.551825, 3.915906], [1.269675, 4.091175, 4.328131], [4.091175, 4.373325, 3.915906], [-0.282134, 0.0, 6.183028], [3.103634, 2.8215, 6.183028], [0.0, 0.0, 0.0], [2.8215, 2.8215, 0.0], [0.0, 0.0, 4.122019], [2.8215, 2.8215, 4.122019], [2.8215, 0.0, 2.061009], [0.0, 2.8215, 2.061009], [2.8215, 0.0, 6.183028], [0.0, 2.8215, 6.183028]]}, "structure_after_relaxing_A": {"symbols": ["O", "O", "O", "O", "O", "O", "O", "O", "O", "O", "O", "O", "Sn", "Sn", "Sn", "Sn", "Pb", "Pb", "Pb", "Pb"], "cell": [[5.643, 0.0, 0.0], [0.0, 5.643, 0.0], [0.0, -0.065002, 8.343797]], "positions": [[1.131389, 1.623586, 8.243473], [3.952889, 1.132911, 0.100324], [1.690111, 4.445086, 8.243473], [4.511611, 3.954411, 0.100324], [0.217048, -0.016251, 2.085949], [2.604452, 2.805249, 2.085949], [1.690111, 1.10041, 4.272222], [4.511611, 1.656087, 4.071575], [1.131389, 3.92191, 4.272222], [3.952889, 4.477587, 4.071575], [5.425952, -0.048752, 6.257847], [3.038548, 2.772748, 6.257847], [-0.0, -0.0, 0.0], [2.8215, 2.8215, 0.0], [0.0, -0.032501, 4.171898], [2.8215, 2.788999, 4.171898], [2.759022, -0.016251, 2.085949], [0.062478, 2.805249, 2.085949], [2.883978, -0.048752, 6.257847], [-0.062478, 2.772748, 6.257847]]}}], "superlattice": {"thicknesses_A": {"KNbO₃": 22.0, "PbSnO₃": 27.1}, "atoms_held": [1, 3, 6, 8, 11, 14, 17, 20, 23, 26, 29, 31, 34, 36, 39, 42, 45, 48, 51, 53, 56, 59, 63, 66, 70, 73, 76, 79, 82, 85, 89, 92, 95, 98, 102, 105, 108, 111, 115, 118], "structure_before_relaxing_A": {"symbols": ["O", "O", "O", "O", "O", "O", "O", "O", "O", "O", "O", "O", "O", "O", "O", "O", "O", "O", "O", "O", "O", "O", "O", "O", "O", "O", "O", "O", "O", "O", "O", "O", "O", "Nb", "Nb", "Nb", "Nb", "Nb", "Nb", "Nb", "Nb", "Nb", "Nb", "Nb", "K", "K", "K", "K", "K", "K", "K", "K", "K", "K", "K", "O", "O", "O", "O", "O", "O", "O", "O", "O", "O", "O", "O", "O", "O", "O", "O", "O", "O", "O", "O", "O", "O", "O", "O", "O", "O", "O", "O", "O", "O", "O", "O", "O", "O", "O", "O", "O", "O", "O", "Sn", "Sn", "Sn", "Sn", "Sn", "Sn", "Sn", "Sn", "Sn", "Sn", "Sn", "Sn", "Sn", "Pb", "Pb", "Pb", "Pb", "Pb", "Pb", "Pb", "Pb", "Pb", "Pb", "Pb", "Pb", "Pb"], "cell": [[5.643, 0.0, 0.0], [0.0, 5.643, 0.0], [0.0, -0.211256, 49.109313]], "positions": [[1.410723, 1.199522, 49.109248], [1.410723, 1.410778, 7.997016], [1.410723, 1.410778, 15.994097], [4.232223, 1.410722, 7.997146], [4.232223, 1.410722, 15.994227], [1.410777, 4.021022, 49.109248], [1.410777, 4.232278, 7.997016], [1.410777, 4.232278, 15.994097], [4.232277, 4.232222, 7.997146], [4.232277, 4.232222, 15.994227], [0.000109, 3e-06, 1.99927], [0.000109, 3e-06, 9.996351], [0.000109, 3e-06, 17.993432], [2.821391, 2.821503, 1.99927], [2.821391, 2.821503, 9.996351], [2.821391, 2.821503, 17.993432], [1.410723, 1.410778, 3.998606], [1.410723, 1.410778, 11.995687], [1.410723, 1.410778, 19.992768], [4.232223, 1.410722, 3.998476], [4.232223, 1.410722, 11.995557], [4.232223, 1.410722, 19.992638], [1.410777, 4.232278, 3.998606], [1.410777, 4.232278, 11.995687], [1.410777, 4.232278, 19.992768], [4.232277, 4.232222, 3.998476], [4.232277, 4.232222, 11.995557], [4.232277, 4.232222, 19.992638], [5.642891, -3e-06, 5.997811], [5.642891, -3e-06, 13.994892], [2.821609, 2.821497, 5.997811], [2.821609, 2.821497, 13.994892], [2.821609, 2.821497, 21.991973], [-0.0, -0.0, -0.0], [-0.0, -0.0, 7.997081], [-0.0, -0.0, 15.994162], [2.8215, 2.8215, 7.997081], [2.8215, 2.8215, 15.994162], [-0.0, -0.0, 3.998541], [-0.0, -0.0, 11.995622], [-0.0, -0.0, 19.992703], [2.8215, 2.8215, 3.998541], [2.8215, 2.8215, 11.995622], [2.8215, 2.8215, 19.992703], [2.821574, 6e-06, 1.99927], [2.821574, 6e-06, 9.996351], [2.821574, 6e-06, 17.993432], [5.642926, 2.821506, 1.99927], [5.642926, 2.821506, 9.996351], [5.642926, 2.821506, 17.993432], [2.821426, -6e-06, 5.997811], [2.821426, -6e-06, 13.994892], [7.4e-05, 2.821494, 5.997811], [7.4e-05, 2.821494, 13.994892], [7.4e-05, 2.821494, 21.991973], [1.131389, 1.672338, 23.977598], [1.131389, 1.607336, 32.321395], [1.131389, 1.542334, 40.665192], [3.952889, 1.116661, 24.178246], [3.952889, 1.051659, 32.522043], [3.952889, 0.986657, 40.86584], [3.952889, 1.132911, 0.100324], [1.690111, 4.493838, 23.977598], [1.690111, 4.428836, 32.321395], [1.690111, 4.363834, 40.665192], [4.511611, 3.938161, 24.178246], [4.511611, 3.873159, 32.522043], [4.511611, 3.808157, 40.86584], [4.511611, 3.954411, 0.100324], [0.217048, -0.032501, 26.163871], [0.217048, -0.097503, 34.507668], [0.217048, -0.162505, 42.851465], [2.604452, 2.788999, 26.163871], [2.604452, 2.723997, 34.507668], [2.604452, 2.658995, 42.851465], [1.690111, 1.08416, 28.350144], [1.690111, 1.019158, 36.693941], [1.690111, 0.954156, 45.037738], [4.511611, 1.639837, 28.149497], [4.511611, 1.574835, 36.493294], [4.511611, 1.509833, 44.837091], [1.131389, 3.90566, 28.350144], [1.131389, 3.840658, 36.693941], [1.131389, 3.775656, 45.037738], [3.952889, 4.461337, 28.149497], [3.952889, 4.396335, 36.493294], [3.952889, 4.331333, 44.837091], [5.425952, -0.0, 21.991972], [5.425952, -0.065002, 30.335769], [5.425952, -0.130004, 38.679566], [5.425952, -0.195006, 47.023363], [3.038548, 2.756498, 30.335769], [3.038548, 2.691496, 38.679566], [3.038548, 2.626494, 47.023363], [-0.0, -0.01625, 24.077922], [-0.0, -0.081252, 32.421719], [-0.0, -0.146254, 40.765516], [2.8215, 2.80525, 24.077922], [2.8215, 2.740248, 32.421719], [2.8215, 2.675246, 40.765516], [2.8215, 2.8215, 0.0], [-0.0, -0.048751, 28.24982], [-0.0, -0.113753, 36.593617], [-0.0, -0.178755, 44.937414], [2.8215, 2.772749, 28.24982], [2.8215, 2.707747, 36.593617], [2.8215, 2.642745, 44.937414], [2.759022, -0.032501, 26.163871], [2.759022, -0.097503, 34.507668], [2.759022, -0.162505, 42.851465], [0.062478, 2.788999, 26.163871], [0.062478, 2.723997, 34.507668], [0.062478, 2.658995, 42.851465], [2.883978, -0.0, 21.991972], [2.883978, -0.065002, 30.335769], [2.883978, -0.130004, 38.679566], [2.883978, -0.195006, 47.023363], [5.580522, 2.756498, 30.335769], [5.580522, 2.691496, 38.679566], [5.580522, 2.626494, 47.023363]]}, "structure_after_relaxing_A": {"symbols": ["O", "O", "O", "O", "O", "O", "O", "O", "O", "O", "O", "O", "O", "O", "O", "O", "O", "O", "O", "O", "O", "O", "O", "O", "O", "O", "O", "O", "O", "O", "O", "O", "O", "Nb", "Nb", "Nb", "Nb", "Nb", "Nb", "Nb", "Nb", "Nb", "Nb", "Nb", "K", "K", "K", "K", "K", "K", "K", "K", "K", "K", "K", "O", "O", "O", "O", "O", "O", "O", "O", "O", "O", "O", "O", "O", "O", "O", "O", "O", "O", "O", "O", "O", "O", "O", "O", "O", "O", "O", "O", "O", "O", "O", "O", "O", "O", "O", "O", "O", "O", "O", "Sn", "Sn", "Sn", "Sn", "Sn", "Sn", "Sn", "Sn", "Sn", "Sn", "Sn", "Sn", "Sn", "Pb", "Pb", "Pb", "Pb", "Pb", "Pb", "Pb", "Pb", "Pb", "Pb", "Pb", "Pb", "Pb"], "cell": [[5.643, 0.0, 0.0], [0.0, 5.643, 0.0], [0.0, -0.211256, 49.109313]], "positions": [[1.352305, 1.204582, 49.003964], [1.410723, 1.410778, 7.997016], [1.451393, 1.405408, 15.993915], [4.232223, 1.410722, 7.997146], [4.274474, 1.410051, 16.000455], [1.398989, 4.083978, 48.94364], [1.410777, 4.232278, 7.997016], [1.451726, 4.233135, 15.989933], [4.232277, 4.232222, 7.997146], [4.274238, 4.227087, 15.995459], [0.023154, -0.027151, 1.971468], [0.000109, 3e-06, 9.996351], [0.01652, -0.013741, 17.995925], [2.785415, 2.837753, 2.039741], [2.821391, 2.821503, 9.996351], [2.818475, 2.82348, 17.9918], [1.402388, 1.372949, 4.002355], [1.410723, 1.410778, 11.995687], [1.390719, 1.400161, 19.993194], [4.233349, 1.374015, 3.984], [4.232223, 1.410722, 11.995557], [4.20554, 1.39897, 19.950197], [1.396988, 4.206612, 4.02246], [1.410777, 4.232278, 11.995687], [1.380748, 4.21761, 20.01372], [4.232678, 4.207507, 4.001048], [4.232277, 4.232222, 11.995557], [4.193962, 4.238853, 19.982711], [5.635421, -0.003056, 5.997689], [5.642891, -3e-06, 13.994892], [2.822668, 2.808426, 6.005638], [2.821609, 2.821497, 13.994892], [2.864955, 2.752821, 21.970838], [-0.014613, 0.008787, 0.028716], [0.0, 0.0, 7.997081], [-0.104259, -0.00252, 15.991553], [2.8215, 2.8215, 7.997081], [2.715178, 2.820342, 15.994942], [-0.003421, 0.11195, 4.02504], [0.0, 0.0, 11.995622], [0.119466, -0.000369, 19.991038], [2.813133, 2.943911, 3.975443], [2.8215, 2.8215, 11.995622], [2.939187, 2.820213, 19.995627], [2.813837, 0.038156, 1.985997], [2.821574, 6e-06, 9.996351], [2.82756, -0.003822, 17.984819], [5.630074, 2.848117, 1.986798], [5.642926, 2.821506, 9.996351], [5.647798, 2.817672, 17.988284], [2.819545, 0.026992, 6.007352], [2.821426, -6e-06, 13.994892], [-0.004049, 2.848297, 6.007927], [7.4e-05, 2.821494, 13.994892], [0.059384, 2.831939, 22.019393], [1.18999, 1.642036, 24.128642], [1.131389, 1.607336, 32.321395], [1.138891, 1.53402, 40.709228], [3.979739, 1.124603, 24.101679], [3.952889, 1.051659, 32.522043], [3.961014, 0.988192, 40.878475], [4.223179, 1.36691, -0.001963], [1.720564, 4.508401, 23.945791], [1.690111, 4.428836, 32.321395], [1.687891, 4.356618, 40.639921], [4.483211, 3.993512, 24.140256], [4.511611, 3.873159, 32.522043], [4.518093, 3.800193, 40.840403], [4.280165, 4.236341, -0.087484], [0.200317, -0.185225, 26.167569], [0.217048, -0.097503, 34.507668], [0.194174, -0.29846, 42.857998], [2.650892, 2.957996, 26.166241], [2.604452, 2.723997, 34.507668], [2.627452, 2.781386, 42.851877], [1.697895, 1.087922, 28.286792], [1.690111, 1.019158, 36.693941], [1.715281, 0.914914, 44.969852], [4.519248, 1.647316, 28.11592], [4.511611, 1.574835, 36.493294], [4.520974, 1.51969, 44.820805], [1.139666, 3.911227, 28.385277], [1.131389, 3.840658, 36.693941], [1.105105, 3.744391, 45.076177], [3.94518, 4.481446, 28.212924], [3.952889, 4.396335, 36.493294], [3.925729, 4.343377, 44.918296], [5.535242, 0.013239, 21.968839], [5.441137, 0.035244, 30.334361], [5.425952, -0.130004, 38.679566], [5.510167, -0.075541, 47.013324], [3.027831, 2.665378, 30.335532], [3.038548, 2.691496, 38.679566], [2.983403, 2.479412, 46.999636], [0.034794, -0.009396, 24.07774], [0.0, -0.081252, 32.421719], [0.001511, -0.148428, 40.766113], [2.841703, 2.813508, 24.077603], [2.8215, 2.740248, 32.421719], [2.825119, 2.670452, 40.763221], [2.805494, 2.836468, -0.017662], [0.004204, -0.044735, 28.249399], [0.0, -0.113753, 36.593617], [-0.006382, -0.187616, 44.946187], [2.830267, 2.778852, 28.249385], [2.8215, 2.707747, 36.593617], [2.811332, 2.635863, 44.933204], [2.778183, -0.090113, 26.174708], [2.759022, -0.097503, 34.507668], [2.760654, -0.221062, 42.862349], [0.079364, 2.858409, 26.136332], [0.062478, 2.723997, 34.507668], [0.056007, 2.706793, 42.836691], [2.957992, 0.034424, 22.136689], [2.878756, -0.019173, 30.324124], [2.883978, -0.130004, 38.679566], [2.841562, -0.136715, 47.017808], [5.584288, 2.714267, 30.338151], [5.580522, 2.691496, 38.679566], [5.554909, 2.557024, 47.030049]]}}, "run_times": ["r²SCAN relaxation of a strained layer in the DFT code, 4 runs (20 atoms): 27 to 30 s each on 16 vCPUs (AMD EPYC, Intel Xeon).", "r²SCAN bands and permittivity of a strained layer in the DFT code, 2 runs (20 atoms): 53 to 78 s each on 16 vCPUs (AMD EPYC, Intel Xeon).", "r²SCAN, HSE06, dielectric-dependent hybrid and spin–orbit levels of a strained layer in the DFT code, 2 runs (20 atoms): 104 to 128 s each on 16 vCPUs (AMD EPYC, Intel Xeon).", "r²SCAN relaxation of the superlattice (120 atoms): 438 s on 16 vCPUs (Intel Xeon)."]}